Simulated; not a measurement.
{"material": "amorphous Si₃₇Ge₁₀Te₅₃", "nominal_atomic_percent": {"Ge": 10.0, "Si": 37.0, "Te": 53.0}, "how_its_cells_were_made": "A learned potential (a NEP) cooled 6 melts of about 100 atoms (starting temperature 1200 K) at 0.7 K/ps, under 0.3 GPa, and another, PET-MAD, annealed them. VASP, in r²SCAN+rVV10 without spin, then relaxed each glass's atoms and volume at 0 K. The melts were cooled under a load, which was chosen to bring six trial glasses near their measured densities. So fast a quench leaves more disorder than a real glass has, and the composition may really crystallise or unmix.", "cell": "Number 3 of 6. One cell's values scatter about the glass's.", "atoms_in_the_cell": {"Ge": 10, "Si": 37, "Te": 53}, "structure": {"method": "A learned potential's quench, last relaxed in r²SCAN+rVV10 by our DFT code.", "cubic_cell_side_angstrom": 14.954, "positions_angstrom": {"Ge": [[11.4, 3.36, 4.05], [14.93, 0.01, 0.31], [14.92, 6.47, 5.01], [13.14, 9.36, 12.97], [11.22, 6.44, 10.5], [8.3, 1.22, 12.73], [8.53, 13.7, 12.44], [7.8, 2.86, 10.86], [11.24, 4.33, 6.44], [11.88, 8.2, 5.11]], "Si": [[6.23, 12.31, 7.31], [5.7, 1.34, 7.97], [2.94, 3.53, 13.75], [8.94, 5.88, 13.51], [13.67, 14.84, 3.92], [10.1, 10.61, 2.77], [4.93, 14.03, 8.33], [1.29, 13.47, 9.62], [7.87, 11.8, 9.03], [6.95, 12.03, 1.54], [9.5, 10.95, 7.65], [4.63, 0.88, 11.7], [2.46, 11.4, 6.84], [1.36, 7.83, 13.88], [5.4, 2.97, 6.23], [0.15, 13.63, 5.35], [2.76, 5.18, 1.49], [4.86, 13.71, 10.76], [6.43, 12.56, 12.18], [2.69, 13.59, 7.74], [12.4, 13.39, 2.64], [2.83, 4.4, 3.71], [10.13, 6.66, 1.73], [10.53, 4.26, 13.9], [4.12, 4.72, 7.03], [8.19, 10.4, 4.26], [3.76, 5.94, 5.13], [0.55, 1.71, 11.86], [9.29, 12.32, 1.29], [7.48, 12.45, 5.26], [2.64, 1.36, 12.88], [4.06, 4.23, 9.96], [7.3, 4.15, 5.45], [5.52, 2.39, 10.11], [9.07, 2.95, 8.78], [14.67, 11.9, 8.95], [2.77, 4.83, 11.85]], "Te": [[4.42, 2.43, 3.92], [4.78, 4.14, 0.37], [14.77, 1.54, 2.42], [11.55, 2.69, 8.54], [2.79, 12.35, 11.29], [0.97, 9.85, 8.28], [0.91, 4.05, 0.21], [0.39, 4.17, 11.25], [6.18, 6.35, 4.48], [8.17, 1.06, 7.41], [13.4, 13.14, 7.17], [13.92, 12.63, 0.79], [13.6, 1.32, 13.46], [7.11, 5.11, 11.96], [8.41, 9.02, 6.39], [13.03, 6.34, 7.01], [12.28, 11.2, 3.87], [13.99, 6.69, 13.53], [1.36, 11.56, 4.53], [9.84, 6.66, 4.19], [8.78, 5.16, 7.42], [2.48, 14.61, 14.72], [2.27, 7.67, 1.31], [6.31, 13.73, 3.41], [12.13, 1.12, 5.47], [8.69, 2.99, 3.72], [2.98, 7.32, 12.0], [10.09, 14.4, 2.48], [10.94, 8.94, 1.02], [9.83, 12.97, 6.14], [5.37, 11.85, 14.44], [12.68, 11.61, 10.5], [14.82, 0.59, 9.72], [4.73, 10.28, 6.96], [10.1, 7.87, 12.52], [2.2, 7.86, 5.47], [11.9, 5.03, 0.93], [0.55, 3.95, 4.73], [11.65, 4.0, 11.71], [10.12, 12.13, 13.85], [5.97, 1.09, 13.86], [7.84, 6.24, 0.77], [11.51, 9.82, 8.73], [0.75, 10.21, 13.54], [7.01, 10.42, 10.95], [13.64, 7.63, 3.12], [1.91, 0.32, 6.07], [2.26, 3.62, 8.27], [5.25, 6.14, 8.76], [9.71, 2.06, 14.75], [6.53, 9.7, 2.49], [13.75, 7.62, 10.88], [9.32, 13.66, 10.0]]}}, "density": {"method": "The volume that VASP's r²SCAN+rVV10 gave after the learned potential's quench.", "known_error": "It was about 4% under the measured density in 32 chalcogenide glasses and films.", "g_per_cm3": 4.23}, "thermal_conductivity": {"method": "Calculated by the harmonic theory of Allen and Feldman, in r²SCAN+rVV10 without spin, by our plane-wave PAW DFT code. That relaxed the cell's atoms again at its volume, to 0.003 eV/Å, and found its force constants by perturbation theory, at 300 eV and Γ. They were interpolated to 4×4×4 wavevectors, with the long-ranged forces of the Born charges. A mode's diffusivity sums its couplings to the others by the heat flux, and we gave that sum's delta function a Gaussian's standard deviation of 0.4 meV, which is four spacings of the lower half of the modes. The modes have Bose–Einstein statistics, and the structure is frozen at every temperature. Anharmonicity, the long free paths of sound waves, any electrons' heat and a film's interfaces are left out.", "known_error": "It usually reads low, and it failed its check on changes. For about 35 chalcogenide glasses and films at room temperature, it gave a median of about 0.75 of the measured value, and 0.6 to 1.15 for eight in ten. Most bulk selenides read about 0.7, as did Ge₂Sb₂Te₅, the best-measured film, while one laboratory's films and two Te-rich glasses mostly read high. It followed the changes among bulk Ge–Ga–Se glasses, but among like tellurides it did worse than assuming none. Other temperatures are unchecked, and many such glasses soften or crystallise below 600 K.", "at_300_k_w_per_m_k": 0.118, "along_x_y_and_z_at_300_k_w_per_m_k": [0.113, 0.0925, 0.15], "by_temperature_w_per_m_k": {"100 K": 0.106, "150 K": 0.112, "200 K": 0.116, "250 K": 0.117, "300 K": 0.118, "400 K": 0.119, "500 K": 0.12, "600 K": 0.12}}, "dielectric_response": {"method": "Perturbation theory in r²SCAN+rVV10 by our DFT code, on one shifted k-point, with the ions' part from the harmonic modes at Γ. One soft mode can dominate that part in a cell.", "known_error": "These weren't checked against measurements, and defect levels in a quenched cell's gap can inflate them. In 99 chalcogenide cells the electronic constant was a median 6% above that of a method in VASP, and the static one 9%. In this cell, the program warned that the k-points may be too few for this response.", "electronic_dielectric_constant": 9.69, "static_dielectric_constant": 12.2, "mean_born_charges_e": {"Ge": 1.68, "Si": 1.07, "Te": -1.06}}, "run_times": ["r²SCAN+rVV10 relaxation, perturbation theory with a field and Allen–Feldman sums in our DFT code (100 atoms): 864 s on 16 vCPUs (AMD EPYC)."]}